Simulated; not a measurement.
{"formula": "LaPt", "space_group": "Cmcm", "property": "relaxed structure and ground state", "method": {"name": "LDA", "program": "dft", "in_general": "The crystal is relaxed with density functional theory in a plane-wave PAW code, using LDA, the local density approximation, with spin. DFT starts from a learned potential's guess (PET-MAD or PET-OMat) where that lies near the starting structure, and from the starting structure too where the guess goes far. A few collinear magnetic orders are tried wherever a moment survives, and the relaxation keeps the starting symmetry unless such an order lowers it. All this is at 0 K, for perfectly ordered crystals, without zero-point energy, spin–orbit coupling, a Hubbard U or long-range dispersion forces.", "caveats": ["Its PAW files were made for PBE, and in tests two programs' LDA formation energies typically differed by 0.01 eV per atom, and by 0.02 in oxides."]}, "values": {"volume_Å3_per_atom": 23.74, "density_g_per_cm3": 11.68, "formation_energy_eV_per_atom": -1.115, "band_gap_eV": 0.0, "magnetic_order": "none"}, "structure": {"cell": {"a": 3.914, "b": 10.896, "c": 4.452}, "sites": [["La", "4c", 0, 0.1355, 0.25], ["Pt", "4c", 0, 0.4088, 0.25]], "relaxed_in": "LDA", "starting_structure": "a calculated one from the Materials Project", "before_relaxation": {"space_group": "Cmcm", "cell": {"a": 3.985, "b": 11.166, "c": 4.546}, "sites": [["La", "4c", 0, 0.1356, 0.25], ["Pt", "4c", 0, 0.4088, 0.25]]}}, "notes_on_the_results": {"notes": ["Relaxed LaPt: space group Cmcm, 4 atoms in the primitive cell, 23.74 Å³ per atom, 11.68 g/cm³", "Neighbours: La has 7 Pt (1 at 2.98, 4 at 3.00 and 2 at 3.15 Å) and 8 La (2 at 3.70, 4 at 3.88 and 2 at 3.91 Å). Pt has 7 La (1 at 2.98, 4 at 3.00 and 2 at 3.15 Å) and 2 Pt at 2.98 Å.", "Formation energy: −1.115 eV per atom, from double hcp La (space group P6_3/mmc) and fcc Pt (space group Fm-3m).", "Magnetism: no moments. No lower state came from starting with parallel or opposed spins.", "Band gap (LDA): none, so it is a metal. The density of states at the Fermi level, averaged over about 0.1 eV, is 0.70 per eV per atom."]}, "run_times": {"this_calculation": ["LDA single point, 11 runs: from 3 s (4 atoms, 320 k-points, light settings) to 13 s (8 atoms, 192 k-points, spin-polarised, light settings) on 4 vCPUs (AMD EPYC), summing to 75 s.", "LDA relaxation (4 atoms, 420 k-points, 5 steps): 7 s on 4 vCPUs (AMD EPYC).", "LDA relaxation (4 atoms, 2,160 k-points, 5 steps): 9 s on 16 vCPUs (AMD EPYC).", "LDA single point with band energies (4 atoms, 480 k-points, bands at 358 k-points): 9 s on 4 vCPUs (AMD EPYC).", "Together these used 8.5 vCPU-minutes."]}}